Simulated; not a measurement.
{"material": "amorphous TiO₂ on monolayer MoTe₂", "family": "amorphous insulators on monolayer channels", "design": {"channel": "MoTe2", "host": "Ti", "guest": null, "share": 0.4, "nitrogen": 0}, "what": "one periodic stack of amorphous TiO₂ and monolayer MoTe₂, with two interfaces", "formula": "Mo12Ti47H8O98Te24", "method": "A stack is periodic, with one perfect trigonal prismatic sheet of 12 formula units between the two faces of a film of the insulator. The film was melted and quenched alone by the learned potential PET-MAD, with every mass set to 25 u, and four hydrogens on each face, which extra anions balance (two H₂O in an oxide). Restraints kept it within 21 Å, the anions apart, and each hydrogen on an anion near its face. That potential, with D3's dispersion, laid the sheet on the film and set the stack's height. Then r²SCAN+rVV10 relaxed its atoms for up to about eight steps at Γ, and r²SCAN at one other k-point lined up the sheet and the film's middle by the potentials at their atoms. The insulator's edges are medians over 6 cells of the glass alone, which PET-MAD quenched and r²SCAN relaxed. They are from PBE0 with 1/ε∞ of exact exchange, in one snapshot of PET-MAD's zero-point and 300 K vibrations. The sheet is cut from the 2H crystal, as r²SCAN+rVV10 relaxes that. Its edges are the free sheet's in HSE06, each moved as spin–orbit coupling moves r²SCAN's. The code is our DFT code, but for the crystal, the spin–orbit shifts and the glass's ε∞, which are VASP's.", "check_against_measurements": {"summary": "This method failed its check, against 20 barriers for holes by photoemission on MoS₂ and WS₂ of one or more layers. A change of insulator was 1.31 eV off (root mean square), where 0.5 was allowed and predicting no change gives 1.28. The values were 1.0 eV off, and the worst, one each of TiO₂ and ZnO, 2.5 eV. Three changes of channel on silica were 0.95 eV off, against 0.57. Six conduction edges by internal photoemission were from 0.4 eV too low to 1.4 eV too high. These figures are from before hydrogen was tethered to the anions in the melt. The channel's gap, which the barrier for electrons subtracts, is unchecked, as are the density, the permittivity and the bonds.", "properties": {}}, "caveats": ["The barriers rest on the dipoles of the film's faces, which the potential and the assumed amount of hydrogen set, and the standard errors leave that out. The potential feels no long-range field, and nothing keeps a film unpolarised. So a stack's barriers are for the film's middle, between faces whose own can differ by 2 eV. An insulator that is grown on a sheet may meet it quite differently, and its screening of the sheet's gap isn't included.", "A stack has a gap if r²SCAN gives it over 0.3 eV at its one k-point. The others are averaged in, and the mean is unsound if they are the majority.", "By our own rule, a cell is partly crystallised if its cations' strongest Bragg peak is over half a perfect crystal's. Glassy ones have 0.15 to 0.4 of it, and some lie between.", "The hybrid's gaps of these glasses can miss those of real films by about 2 eV either way. Silica's is 9.9 eV against a measured 8.9 (Afanas'ev and Stesmans, 2000).", "The quick quench leaves defects in some films, such as molecules of water, or silicon with under four anions."], "this_stack": {"electron_barrier_ev": -0.214, "hole_barrier_ev": 3.503, "r2scan_gap_at_one_k_point_ev": 0.568}, "mean_of_all_stacks": {"electron_barrier_ev": -0.216, "hole_barrier_ev": 3.503, "percent_with_a_gap": 81.25}, "partly_crystallised": false, "strongest_bragg_peak_of_the_cations": 0.238, "closest_pair_across_without_hydrogen": {"atoms": "Te–O", "angstrom": 2.98}, "hydrogens_on_no_anion": 0, "quench_ps": 14.4, "structure_from_learned_potential": {"lattice_angstrom": [[12.271, 0.0, 0.0], [-6.135, 10.627, 0.0], [0.0, 0.0, 24.188]], "sites_fractional": [["Mo", 0.1562, 0.6811, 0.0749], ["Te", 0.8236, 0.3466, 0.0024], ["Te", 0.8228, 0.3475, 0.1515], ["Mo", 0.3232, 0.014, 0.0763], ["Te", 0.989, 0.6802, 0.0016], ["Te", 0.9898, 0.6807, 0.1496], ["Mo", 0.1552, 0.1787, 0.0788], ["Te", 0.8234, 0.8469, 0.0019], ["Te", 0.8234, 0.8474, 0.1505], ["Mo", 0.3232, 0.5141, 0.0767], ["Te", 0.9916, 0.1809, 0.0031], ["Te", 0.9888, 0.1807, 0.1521], ["Mo", 0.4896, 0.846, 0.0751], ["Te", 0.1561, 0.5126, 0.002], ["Te", 0.1567, 0.5157, 0.1496], ["Mo", 0.4906, 0.3477, 0.0761], ["Te", 0.1567, 0.0147, 0.0028], ["Te", 0.1569, 0.012, 0.152], ["Mo", 0.6561, 0.6806, 0.0761], ["Te", 0.3191, 0.3433, 0.0047], ["Te", 0.325, 0.3474, 0.151], ["Mo", 0.8247, 0.0141, 0.0762], ["Te", 0.4885, 0.6782, 0.001], ["Te", 0.4897, 0.6813, 0.1504], ["Mo", 0.6566, 0.1808, 0.0765], ["Te", 0.3234, 0.8478, 0.001], ["Te", 0.323, 0.8457, 0.1492], ["Mo", 0.8228, 0.5136, 0.0762], ["Te", 0.4898, 0.1801, 0.0021], ["Te", 0.4898, 0.1819, 0.1501], ["Mo", 0.9901, 0.8474, 0.0762], ["Te", 0.6565, 0.514, 0.0016], ["Te", 0.6562, 0.5141, 0.1506], ["Mo", 0.9898, 0.3472, 0.0771], ["Te", 0.6574, 0.014, 0.0021], ["Te", 0.6575, 0.0129, 0.1492], ["O", 0.1893, 0.39, 0.2419], ["Ti", 0.9828, 0.322, 0.3844], ["O", 0.429, 0.0081, 0.5479], ["Ti", 0.4958, 0.7256, 0.6178], ["O", 0.0799, 0.5279, 0.4344], ["Ti", 0.312, 0.037, 0.7413], ["Ti", 0.3572, 0.6017, 0.7293], ["O", 0.0119, 0.0007, 0.5714], ["O", 0.1528, 0.5904, 0.6288], ["O", 0.6985, 0.8886, 0.7553], ["O", 0.6859, 0.511, 0.708], ["Ti", 0.1442, 0.9949, 0.5994], ["Ti", 0.6531, 0.1807, 0.6764], ["O", 0.6785, 0.0595, 0.5099], ["O", 0.8155, 0.3519, 0.6475], ["Ti", 0.5925, 0.1585, 0.5343], ["Ti", 0.9933, 0.6884, 0.542], ["O", 0.8343, 0.9318, 0.3169], ["O", 0.3102, 0.0834, 0.4622], ["O", 0.1473, 0.0502, 0.3346], ["O", 0.746, 0.3043, 0.5286], ["O", 0.5447, 0.2222, 0.6116], ["O", 0.5017, 0.4382, 0.7821], ["O", 0.3798, 0.5376, 0.3906], ["Ti", 0.1334, 0.6937, 0.4328], ["O", 0.1434, 0.6686, 0.5249], ["O", 0.525, 0.047, 0.2506], ["O", 0.8757, 0.7478, 0.3685], ["O", 0.5553, 0.1178, 0.4497], ["Ti", 0.8175, 0.4621, 0.7017], ["O", 0.1356, 0.8518, 0.5664], ["O", 0.9802, 0.9787, 0.4177], ["O", 0.2645, 0.0306, 0.6639], ["Ti", 0.7787, 0.4009, 0.3418], ["O", 0.3291, 0.9312, 0.7876], ["O", 0.1365, 0.6796, 0.8402], ["O", 0.6723, 0.0673, 0.3529], ["O", 0.4031, 0.7394, 0.6779], ["Ti", 0.5771, 0.3892, 0.4439], ["Ti", 0.9636, 0.9142, 0.3448], ["Ti", 0.3653, 0.4216, 0.8158], ["Ti", 0.238, 0.7243, 0.6737], ["O", 0.8056, 0.7643, 0.6868], ["Ti", 0.3991, 0.0493, 0.6235], ["O", 0.1328, 0.772, 0.7083], ["Ti", 0.3727, 0.9893, 0.4371], ["O", 0.4817, 0.0634, 0.6902], ["O", 0.9092, 0.3745, 0.3312], ["Ti", 0.7327, 0.0246, 0.5769], ["O", 0.2178, 0.6317, 0.7409], ["O", 0.0381, 0.4233, 0.5372], ["Ti", 0.2272, 0.5206, 0.4182], ["Ti", 0.6566, 0.6221, 0.6649], ["O", 0.9626, 0.7192, 0.7747], ["O", 0.6283, 0.5443, 0.3982], ["Ti", 0.5362, 0.093, 0.3217], ["O", 0.9414, 0.1123, 0.4846], ["Ti", 0.368, 0.7878, 0.3288], ["O", 0.3778, 0.5745, 0.8011], ["O", 0.621, 0.7559, 0.3739], ["O", 0.7083, 0.5418, 0.4942], ["O", 0.3757, 0.5482, 0.5946], ["O", 0.3984, 0.417, 0.8889], ["Ti", 0.8413, 0.9417, 0.4692], ["Ti", 0.291, 0.8232, 0.5501], ["O", 0.5846, 0.887, 0.6002], ["O", 0.431, 0.3993, 0.4708], ["O", 0.4801, 0.5698, 0.2853], ["O", 0.204, 0.8841, 0.3933], ["O", 0.0361, 0.6531, 0.3671], ["O", 0.1647, 0.0324, 0.7612], ["O", 0.7424, 0.1267, 0.7144], ["Ti", 0.2158, 0.9378, 0.3244], ["Ti", 0.9836, 0.6627, 0.3019], ["Ti", 0.8732, 0.8788, 0.6122], ["Ti", 0.2054, 0.5436, 0.5667], ["O", 0.164, 0.3624, 0.5892], ["O", 0.045, 0.8379, 0.2927], ["O", 0.6347, 0.5151, 0.5958], ["O", 0.2817, 0.4506, 0.6975], ["O", 0.2995, 0.6318, 0.2838], ["Ti", 0.5322, 0.5945, 0.3624], ["O", 0.3573, 0.7226, 0.5649], ["Ti", 0.6996, 0.1029, 0.4325], ["O", 0.552, 0.6468, 0.5102], ["O", 0.874, 0.7428, 0.569], ["Ti", 0.9609, 0.762, 0.703], ["O", 0.9117, 0.5329, 0.5663], ["Ti", 0.3144, 0.2189, 0.499], ["O", 0.5257, 0.6358, 0.6899], ["O", 0.4151, 0.1987, 0.7579], ["Ti", 0.2832, 0.3583, 0.6381], ["Ti", 0.8103, 0.637, 0.4275], ["Ti", 0.4093, 0.5063, 0.5194], ["O", 0.0191, 0.9084, 0.658], ["O", 0.3733, 0.095, 0.3228], ["O", 0.6379, 0.2604, 0.3188], ["O", 0.2422, 0.2241, 0.4162], ["O", 0.7843, 0.9117, 0.5414], ["O", 0.819, 0.5355, 0.2971], ["O", 0.182, 0.2074, 0.6698], ["O", 0.3302, 0.3304, 0.3116], ["O", 0.8209, 0.9914, 0.643], ["O", 0.0599, 0.5899, 0.2602], ["O", 0.6577, 0.3052, 0.7244], ["O", 0.4386, 0.9491, 0.3722], ["O", 0.9653, 0.098, 0.7468], ["O", 0.2811, 0.8434, 0.2886], ["Ti", 0.1331, 0.157, 0.7431], ["Ti", 0.0416, 0.2689, 0.5319], ["O", 0.5234, 0.2818, 0.514], ["O", 0.2199, 0.2846, 0.7923], ["O", 0.2798, 0.5283, 0.4943], ["O", 0.7318, 0.9616, 0.4235], ["O", 0.2786, 0.6899, 0.3924], ["Ti", 0.0662, 0.6488, 0.7711], ["Ti", 0.8772, 0.3682, 0.5732], ["O", 0.1538, 0.4298, 0.3527], ["O", 0.7938, 0.7635, 0.4669], ["Ti", 0.8088, 0.0248, 0.7172], ["O", 0.0885, 0.329, 0.4493], ["O", 0.6617, 0.1194, 0.6049], ["Ti", 0.7089, 0.6683, 0.5335], ["O", 0.9742, 0.6882, 0.4657], ["O", 0.9904, 0.1836, 0.3681], ["O", 0.9086, 0.6166, 0.6671], ["O", 0.4797, 0.2873, 0.3922], ["Ti", 0.2774, 0.4541, 0.2973], ["O", 0.1642, 0.2093, 0.5099], ["O", 0.8962, 0.2063, 0.5728], ["O", 0.373, 0.3538, 0.5662], ["Ti", 0.528, 0.3513, 0.7283], ["O", 0.936, 0.4905, 0.7539], ["O", 0.2953, 0.1188, 0.5699], ["O", 0.8331, 0.2513, 0.428], ["O", 0.3174, 0.8681, 0.6274], ["O", 0.6644, 0.7285, 0.6046], ["O", 0.5316, 0.8432, 0.3045], ["Ti", 0.0743, 0.1665, 0.4291], ["Ti", 0.5181, 0.3521, 0.5886], ["O", 0.7564, 0.4486, 0.4114], ["Ti", 0.3182, 0.2096, 0.3529], ["Ti", 0.6833, 0.9136, 0.3446], ["O", 0.3045, 0.8404, 0.4717], ["O", 0.4472, 0.3553, 0.6629], ["H", 0.2165, 0.6169, 0.2713], ["H", 0.0219, 0.5026, 0.2723], ["H", 0.4526, 0.9659, 0.2421], ["H", 0.4979, 0.649, 0.2686], ["H", 0.2709, 0.8707, 0.8139], ["H", 0.6983, 0.8102, 0.7567], ["H", 0.2004, 0.6567, 0.8452], ["H", 0.4815, 0.4379, 0.9007]]}, "structure_after_r2scan": {"lattice_angstrom": [[12.271, 0.0, 0.0], [-6.135, 10.627, 0.0], [0.0, 0.0, 24.188]], "sites_fractional": [["Mo", 0.1566, 0.6919, 0.0739], ["Te", 0.8255, 0.3585, 0.0006], ["Te", 0.8245, 0.3579, 0.149], ["Mo", 0.3262, 0.0276, 0.0743], ["Te", 0.991, 0.6924, 0.9997], ["Te", 0.9907, 0.6923, 0.149], ["Mo", 0.155, 0.1893, 0.0768], ["Te", 0.8264, 0.8588, 0.0], ["Te", 0.8248, 0.8587, 0.1487], ["Mo", 0.3259, 0.5264, 0.0746], ["Te", 0.9933, 0.1924, 0.0002], ["Te", 0.9893, 0.191, 0.1506], ["Mo", 0.4941, 0.8585, 0.0735], ["Te", 0.1584, 0.5253, 0.0], ["Te", 0.1593, 0.5265, 0.1474], ["Mo", 0.4926, 0.3582, 0.0737], ["Te", 0.1579, 0.0261, 0.0009], ["Te", 0.1592, 0.0241, 0.1503], ["Mo", 0.6585, 0.6918, 0.074], ["Te", 0.3196, 0.3546, 0.0029], ["Te", 0.3274, 0.3587, 0.1487], ["Mo", 0.8268, 0.0262, 0.0739], ["Te", 0.4919, 0.6909, 0.9993], ["Te", 0.4933, 0.6928, 0.1485], ["Mo", 0.6575, 0.1913, 0.0744], ["Te", 0.3255, 0.8594, 0.0001], ["Te", 0.3264, 0.8587, 0.1467], ["Mo", 0.8252, 0.5258, 0.0746], ["Te", 0.492, 0.192, 0.9992], ["Te", 0.4923, 0.1941, 0.1487], ["Mo", 0.9923, 0.8584, 0.075], ["Te", 0.6588, 0.5253, 0.9998], ["Te", 0.6577, 0.525, 0.1487], ["Mo", 0.9921, 0.3577, 0.0748], ["Te", 0.6598, 0.026, 0.9995], ["Te", 0.6611, 0.0251, 0.1478], ["O", 0.18, 0.3866, 0.2453], ["Ti", 0.9841, 0.3246, 0.3892], ["O", 0.4268, 0.0019, 0.5493], ["Ti", 0.4948, 0.7221, 0.6193], ["O", 0.0807, 0.5308, 0.4345], ["Ti", 0.3095, 0.0341, 0.7414], ["Ti", 0.3593, 0.5989, 0.7318], ["O", 0.0101, 0.0014, 0.5741], ["O", 0.1588, 0.5776, 0.6363], ["O", 0.7035, 0.8849, 0.7567], ["O", 0.6876, 0.5061, 0.7063], ["Ti", 0.1419, 0.9921, 0.5996], ["Ti", 0.6523, 0.1754, 0.6764], ["O", 0.6765, 0.0536, 0.5105], ["O", 0.8147, 0.3468, 0.6473], ["Ti", 0.5898, 0.1517, 0.5339], ["Ti", 0.9928, 0.683, 0.5427], ["O", 0.8403, 0.9403, 0.3158], ["O", 0.3097, 0.0802, 0.4621], ["O", 0.1442, 0.0489, 0.3353], ["O", 0.7417, 0.2969, 0.5279], ["O", 0.5433, 0.2178, 0.6114], ["O", 0.5073, 0.4386, 0.7796], ["O", 0.3914, 0.558, 0.3933], ["Ti", 0.1225, 0.6935, 0.4233], ["O", 0.1399, 0.6599, 0.539], ["O", 0.5248, 0.0482, 0.252], ["O", 0.8729, 0.749, 0.3699], ["O", 0.5499, 0.1092, 0.4519], ["Ti", 0.8188, 0.4569, 0.7016], ["O", 0.1329, 0.8532, 0.5645], ["O", 0.9766, 0.9767, 0.418], ["O", 0.2633, 0.0282, 0.6648], ["Ti", 0.7829, 0.4044, 0.3394], ["O", 0.3276, 0.9222, 0.7836], ["O", 0.1291, 0.6798, 0.8426], ["O", 0.6689, 0.0663, 0.3539], ["O", 0.4057, 0.7387, 0.6807], ["Ti", 0.5746, 0.3893, 0.4434], ["Ti", 0.9633, 0.9148, 0.3438], ["Ti", 0.3734, 0.4181, 0.8175], ["Ti", 0.2395, 0.7185, 0.6775], ["O", 0.8054, 0.7594, 0.6863], ["Ti", 0.3959, 0.0444, 0.6238], ["O", 0.1271, 0.7613, 0.7092], ["Ti", 0.3645, 0.9793, 0.4376], ["O", 0.4814, 0.0594, 0.6895], ["O", 0.9142, 0.3783, 0.3345], ["Ti", 0.7336, 0.0213, 0.5773], ["O", 0.2215, 0.6311, 0.745], ["O", 0.0359, 0.4191, 0.5404], ["Ti", 0.2344, 0.5322, 0.4186], ["Ti", 0.655, 0.6173, 0.6649], ["O", 0.9555, 0.711, 0.7745], ["O", 0.6251, 0.5423, 0.3983], ["Ti", 0.533, 0.095, 0.322], ["O", 0.9385, 0.1048, 0.4866], ["Ti", 0.367, 0.7878, 0.3265], ["O", 0.3834, 0.5692, 0.8024], ["O", 0.6389, 0.7589, 0.3693], ["O", 0.7066, 0.5373, 0.4935], ["O", 0.3748, 0.5441, 0.5957], ["O", 0.4175, 0.4117, 0.8877], ["Ti", 0.8373, 0.9362, 0.469], ["Ti", 0.2874, 0.8162, 0.5521], ["O", 0.5858, 0.8827, 0.6018], ["O", 0.4285, 0.3977, 0.47], ["O", 0.4767, 0.5619, 0.2851], ["O", 0.1987, 0.8811, 0.3914], ["O", 0.0299, 0.6514, 0.3608], ["O", 0.1628, 0.0283, 0.7616], ["O", 0.7406, 0.1217, 0.7155], ["Ti", 0.2122, 0.9364, 0.3218], ["Ti", 0.9855, 0.6597, 0.291], ["Ti", 0.8716, 0.8743, 0.6137], ["Ti", 0.2028, 0.5401, 0.5698], ["O", 0.1638, 0.3577, 0.5904], ["O", 0.0412, 0.8364, 0.2922], ["O", 0.6351, 0.5106, 0.5954], ["O", 0.2829, 0.4494, 0.6987], ["O", 0.2993, 0.6303, 0.2846], ["Ti", 0.5363, 0.5991, 0.3602], ["O", 0.3604, 0.7212, 0.567], ["Ti", 0.696, 0.0991, 0.4324], ["O", 0.5512, 0.6439, 0.5116], ["O", 0.873, 0.7397, 0.5691], ["Ti", 0.9588, 0.7536, 0.7026], ["O", 0.9035, 0.5253, 0.565], ["Ti", 0.3132, 0.2149, 0.4993], ["O", 0.5249, 0.6315, 0.6904], ["O", 0.4144, 0.1955, 0.7578], ["Ti", 0.2849, 0.3572, 0.6393], ["Ti", 0.8102, 0.6356, 0.4259], ["Ti", 0.4073, 0.5041, 0.5197], ["O", 0.0183, 0.9005, 0.6576], ["O", 0.3688, 0.0937, 0.3212], ["O", 0.6406, 0.2624, 0.3201], ["O", 0.2388, 0.2196, 0.4183], ["O", 0.783, 0.9069, 0.5423], ["O", 0.8226, 0.5375, 0.2923], ["O", 0.1847, 0.206, 0.6721], ["O", 0.3256, 0.3292, 0.3159], ["O", 0.8207, 0.9868, 0.6446], ["O", 0.0656, 0.5834, 0.258], ["O", 0.6585, 0.3009, 0.7244], ["O", 0.4331, 0.949, 0.3722], ["O", 0.9669, 0.0986, 0.7475], ["O", 0.2751, 0.8402, 0.2873], ["Ti", 0.1352, 0.1565, 0.7449], ["Ti", 0.041, 0.2637, 0.5334], ["O", 0.5198, 0.2792, 0.5138], ["O", 0.2253, 0.2816, 0.7939], ["O", 0.2774, 0.527, 0.4956], ["O", 0.7285, 0.9585, 0.4232], ["O", 0.2766, 0.6943, 0.3908], ["Ti", 0.0634, 0.6443, 0.7731], ["Ti", 0.8739, 0.3628, 0.5729], ["O", 0.1598, 0.4299, 0.3581], ["O", 0.7931, 0.76, 0.4679], ["Ti", 0.8105, 0.0229, 0.7185], ["O", 0.0812, 0.3225, 0.4543], ["O", 0.6602, 0.1142, 0.6054], ["Ti", 0.7084, 0.6633, 0.5337], ["O", 0.9761, 0.6852, 0.4657], ["O", 0.9902, 0.186, 0.3707], ["O", 0.907, 0.61, 0.665], ["O", 0.4781, 0.2819, 0.3931], ["Ti", 0.2751, 0.4532, 0.2974], ["O", 0.1621, 0.204, 0.5117], ["O", 0.8927, 0.2004, 0.5734], ["O", 0.3729, 0.3519, 0.5658], ["Ti", 0.5288, 0.3471, 0.7274], ["O", 0.9388, 0.4857, 0.7531], ["O", 0.2962, 0.117, 0.571], ["O", 0.8304, 0.2481, 0.4298], ["O", 0.3093, 0.8611, 0.629], ["O", 0.6639, 0.7232, 0.605], ["O", 0.531, 0.8433, 0.307], ["Ti", 0.0702, 0.1623, 0.4309], ["Ti", 0.5174, 0.3477, 0.5876], ["O", 0.7606, 0.454, 0.4084], ["Ti", 0.3151, 0.2066, 0.3544], ["Ti", 0.6872, 0.9173, 0.3435], ["O", 0.2851, 0.8301, 0.4732], ["O", 0.4471, 0.3532, 0.6626], ["H", 0.2187, 0.6158, 0.2686], ["H", 0.0272, 0.4949, 0.2687], ["H", 0.4509, 0.9726, 0.2383], ["H", 0.4996, 0.6326, 0.2603], ["H", 0.2799, 0.8694, 0.8144], ["H", 0.7163, 0.8154, 0.7652], ["H", 0.179, 0.6467, 0.8582], ["H", 0.5027, 0.4505, 0.9016]]}, "definitions": "The barrier for holes is the channel's valence edge less the insulator's, and that for electrons is the insulator's conduction edge less the channel's. By our own rule, the glass's valence edge passes over one filled level for every 20 anions, which in oxides usually puts it 0.2 to 0.7 eV under the highest, and with nitrogen can put it further. Its conduction edge passes over up to as many empty levels that are spread over fewer than ten atoms.", "run_times": ["r²SCAN and HSE06 on the channel in our DFT code, 2 runs (3 to 12 atoms): 17 to 235 s each on 16 vCPUs (AMD EPYC, Intel Xeon).", "melt, quench and vibrations of the glass with PET-MAD, 6 runs (105 atoms): 1,273 to 3,228 s each on 4 vCPUs (AMD EPYC, Intel Xeon).", "r²SCAN relaxation of the glass in our DFT code, 6 runs (105 atoms): 143 to 1,404 s each on 16 vCPUs (AMD EPYC, Intel Xeon).", "levels of the glass in our DFT code, once with HSE06 and twice with dielectric-dependent PBE0, 6 runs (105 atoms): 282 to 732 s each on 16 vCPUs (AMD EPYC).", "melt and quench of the film with PET-MAD, 16 runs (153 atoms): 1,891 to 3,538 s each on 4 vCPUs (AMD EPYC).", "relaxation of the sheet on the film with PET-MAD and D3, 16 runs (189 atoms): 398 to 730 s each on 4 vCPUs (AMD EPYC, Intel Xeon).", "r²SCAN+rVV10 relaxation of the stack in our DFT code, 16 runs (189 atoms): 118 to 312 s each on 16 vCPUs (AMD EPYC, Intel Xeon)."]}